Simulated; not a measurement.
{"formula": "K3EuSi2O7", "space_group": "P6_3/mmc", "property": "effective masses", "method": {"name": "r²SCAN without spin–orbit coupling or phonons, as the bare bands' conductivity masses, averaged over each edge's carriers at 300 K", "program": "The DFT code and BoltzTraP2 26.3.1"}, "notes": ["A carrier's mass is the harmonic mean over directions.", "The distance to the next band is the least at one k-point, among the states within 0.1 eV of the edge.", "A density-of-states mass is that of one band with both spins which would hold as many carriers.", "Spin–orbit coupling on its heavy atoms can change the masses markedly.", "The moments are held in their order, which a real crystal may have lost at 300 K. Another order, even of nearly the same energy, can halve or double a heavy mass.", "The remaining notes are on the crystal's structure and ground state.", "r²SCAN puts Eu's filled 4f levels too high, which narrows the gap of a compound of divalent Eu or closes it, and its volume can be 5% too small. It also binds trivalent Eu too weakly, by about 0.6 eV for each Eu atom beyond its usual error, in our test against measurement.", "Beside the open 4f shell of trivalent Ce, Eu or Yb, the gap in r²SCAN usually opens at the 4f levels, and was 4 to 8 times too narrow in our tests on five oxides.", "r²SCAN can choose the wrong magnetic order, or give one to a crystal that really has none."], "caution": "Some of these results are doubtful; see the notes after them.", "values": {"electron_mass_mₑ": 11, "electron_masses_by_direction_mₑ": {"in the ab plane": 9.8, "along c": 16}, "electron_density_of_states_mass_mₑ": 4.3, "effective_density_of_conduction_states_at_300_K_per_cm3": 2.2e+20, "conduction_bottom_at": "Γ", "distance_to_the_next_conduction_band_of_its_spin_eV": 0.0, "distance_to_the_conduction_bottom_of_the_other_spin_eV": 3.21, "hole_mass_mₑ": 13, "hole_masses_by_direction_mₑ": {"in the ab plane": 13, "along c": 12}, "hole_density_of_states_mass_mₑ": 10, "effective_density_of_valence_states_at_300_K_per_cm3": 7.9e+20, "valence_top_at": "M", "distance_to_the_next_valence_band_of_its_spin_eV": 0.0, "distance_to_the_valence_top_of_the_other_spin_eV": 0.3}, "structure": {"cell": {"a": 5.842, "c": 14.221}, "sites": [["K", "2b", 0, 0, 0.25], ["K", "4f", "1/3", "2/3", 0.587], ["Eu", "2a", 0, 0, 0], ["Si", "4f", "1/3", "2/3", 0.1341], ["O", "2c", "1/3", "2/3", 0.25], ["O", "12k", 0.1812, 0.3624, 0.0981]], "relaxed_in": "r²SCAN", "starting_structure": "a guess, made by putting other elements into another crystal's structure, and relaxing or resizing it with learned potentials"}, "ground_state": {"method": "r²SCAN", "program": "dft", "energy_above_hull_meV_per_atom": 0, "magnetic_order": "ferromagnetic", "kind_of_order_is_decided_in_this_method": false}, "notes_on_the_results": {"notes": ["HSE06 puts the valence top at Γ, so the holes' masses may differ from these.", "The gap of these bands, 0.66 eV, is well under HSE06's, 3.51, so their edges may be other states than the real ones, or have other shapes.", "The interpolation failed our checks on a uniform k-mesh of 147 points, so these masses are from one of 400, with any finer points near the band edges.", "The remaining notes are on the crystal's structure and ground state.", "Its Eu has a moment of about 6 μB, which marks it as trivalent, or nearly so. The real trivalent ion has no moment in its ground state, since its orbital moment, which is left out here, cancels its spin. r²SCAN also puts its one empty majority-spin 4f level at or just above the Fermi level, which closes any real gap or makes it far too narrow.", "The magnetic order is undecided, since the lowest states are too close to rank with confidence.", "The gap depends on the order: in r²SCAN and on the same k-points, another state, with opposed spins and no net moment, has a gap that is 0.06 eV wider."], "on_the_method": {"known_error": "We have no test on magnets or on bands as narrow as its electrons' and holes', whose masses depend strongly on the functional, and whose real carriers often hop as small polarons."}}, "run_times": {"this_property": ["r²SCAN single point with band energies, 10 runs (26 atoms, 147 k-points, spin-polarised): from 23 s (bands at 1 k-point) to 2.1 min (bands at 320 k-points) on 16 vCPUs (Intel Xeon), summing to 12 min.", "BoltzTraP2, band interpolation and Boltzmann transport, 2 runs (26 atoms, 14 bands): 5 s (29 irreducible k-points) and 6 s (358 irreducible k-points) on 4 vCPUs (AMD EPYC).", "Together these used 3.2 vCPU-hours."]}}